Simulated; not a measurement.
{"formula": "Ta5Nb6Pt", "space_group": "Immm", "property": "optical response and colour of a metal", "method": {"name": "r²SCAN", "program": "dft", "known_error": "In our tests on 21 metals, its reflectance near 633 nm missed the measured one by 4 percentage points in the median, but by 19 to 28 in copper, TiN and AuAl₂, and in an earlier test by 38 in VN."}, "notes": ["The spectrum is that of independent particles, without local fields or spin–orbit coupling. The free electrons' damping isn't calculated, but taken as 0.1 eV. The transitions between bands are smeared by 0.1 eV, and their lifetimes, which would smooth peaks and dips, are left out.", "A reflectance is a flat surface's at normal incidence, and the colour is that of its mirror reflection in daylight. They and ε are means over polarisations. The film is free-standing and has that mean ε, and the sunlight is AM1.5G. The sphere is far smaller than the wavelength, and a value for a range is a mean over photon energy.", "The lowest plasmon is taken as the first energy at which ε₁ rises through zero with an ε₂ under 2, or under 5 if that zero is sharp. The strongest peak of energy loss can lie far higher. Over 8 eV ε₁ often grazes zero, so the plasmon can be many eV wide, and another zero could have counted. Its energy hasn't been tested against measurement."], "structure": {"cell": {"a": 4.691, "b": 6.57, "c": 13.783}, "sites": [["Ta", "2a", 0, 0, 0], ["Ta", "4i", 0, 0, 0.3325], ["Ta", "4j", 0.5, 0, 0.1652], ["Nb", "4h", 0, 0.2504, 0.5], ["Nb", "8l", 0, 0.2491, 0.167], ["Pt", "2d", 0.5, 0, 0.5]], "relaxed_in": "r²SCAN", "starting_structure": "a calculated one from the Alexandria database"}, "values": {"unscreened_plasma_energy_of_free_electrons_eV": 5.77, "least_unscreened_plasma_energy_over_polarisations_eV": 5.19, "polarisation_of_plasmon_and_onset": "along b", "lowest_plasmon_eV": 13.99, "interband_onset_eV": null, "reflectance_percent": {"450 nm": 54, "550 nm": 60, "633 nm": 63, "650 nm": 63}, "permittivity_at_633_nm": {"ε1": -7.3, "ε2": 23}, "interband_ε2": {"0.5 eV": 93, "0.75 eV": 64, "1 eV": 48, "1.25 eV": 39, "1.5 eV": 30, "2 eV": 22, "3 eV": 16, "5 eV": 17}, "plasmonic_quality_−ε1/ε2_at_633_nm": 0.32, "colour_CIELAB": {"L*": 82, "a*": 0, "b*": 6, "C*": 6}, "sunlight_absorbed_by_an_opaque_piece_percent": 32, "daylight_through_a_10_nm_film_percent": 20, "width_of_hyperbolic_range_eV": 0.0, "absorption_of_a_small_sphere_in_water_um2_per_um3": {"400 to 700 nm": 14, "700 to 1350 nm": 3.5}, "mean_interband_ε2_from_800_to_2500_nm": 52}, "ground_state": {"method": "r²SCAN", "program": "dft", "energy_above_hull_meV_per_atom": 33, "magnetic_order": "none"}, "notes_on_the_results": {"notes": ["The free electrons' plasma energy is 5.77 eV (5.5 along a, 6.6 along b and 5.2 along c). The plasmon is given for light polarised along b, where the crystal conducts best. That polarisation's ε₁ first rises through zero at 3.99 eV, but with an ε₂ of 13 that is too damped to count as a plasmon. The lowest zero that is sharp, or has little loss, is the plasmon at 13.99 eV.", "Up to 8 eV, the mean ε₂ of the transitions between bands has a local peak of 18 at 4.8 eV. For light polarised along b, the ε₂ of the transitions between bands is already over 1 at 0.3 eV, the lowest energy that is looked at, so no onset is given. A clear window, in which it stays under 1 just above the plasmon, is looked for only where the plasmon lies under 5 eV.", "Between 0.5 and 5 eV, a small sphere of it in water absorbs with its most prominent peak at 4.08 eV, where its cross-section for each volume is 31 μm² per μm³ and ε is −0.34 + 13i for the polarisation that absorbs most. The sphere's plasmon needs ε₁ near −3.5 and a small ε₂.", "From 2.90 eV to 3.12 eV, ε₁ is negative for one polarisation and positive for another, and that is the widest of several such stretches. But to count as hyperbolic it has to be larger in size than ε₂ in both, and no such range is 0.05 eV wide. Within that stretch it comes nearest at 2.96 eV, where ε is 0.26 + 16i along a, −0.95 + 16i along b and −2.2 + 17i along c."]}, "run_times": {"this_property": ["r²SCAN single point with independent-particle optics (12 atoms, 320 k-points, 160-point k-mesh for the optics, 207 bands, k·p interpolation between the k-points): 2.6 min on 4 vCPUs (AMD EPYC)."]}}